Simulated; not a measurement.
{"formula": "Ta2GaC", "space_group": "P6_3/mmc", "property": "lattice thermal conductivity", "of": {"temperature_K": 600}, "method": {"name": "the phonons' Boltzmann equation with three-phonon, four-phonon and isotope scattering but none by electrons, and wave-like tunnelling between branches, on forces from r²SCAN", "program": "The DFT code, phono3py 4.13 and FourPhonon 1.3, with our own scripts for the force constants", "known_error": "In our test on six metals, against the lattice's part in published calculations that have the electrons' scattering, three came within 15% and three were about 2 to 4 times too high, and four carbides and nitrides that we checked for their high values were 4 to 9 times too high."}, "notes": ["The crystal is taken as perfectly ordered, and any mixing of its elements on one kind of site, as in a solid solution, would usually lower the conductivity, and greatly if their masses differ widely.", "The conductivity is a mean over directions, for the perfect lattice as it is at 0 K, whether or not that survives to this temperature.", "The force constants were fitted to the forces in 78 randomly displaced supercells, without the long-range forces of Born charges, which need a gap.", "In r²SCAN the crystal has no gap, or one of under 0.1 eV. Heat that electrons carry, which is most of a good metal's, is left out, and so is their scattering of phonons. In our test, InAs, InSb and black phosphorus, whose calculated gaps are under 0.1 eV, came within 13% of their measured conductivities. Cu, TiC and θ-TaN came within 15% of the lattice's part in published calculations that have that scattering, but W was 4 times as high. Al was about 2 to 3.5 times as high as published even without it.", "The strongest bonds set the cubic forces' share, which says little of a loosely held atom.", "The carriers' medians are weighted by the heat that each mode carries, and that of the free path needn't be the product of the other two. These medians follow whichever modes still carry the heat, so more scattering can raise them.", "Branches are counted from the lowest at each wavevector.", "The phonons' mesh has 1,445 wavevectors, and a listed mode's share of the heat is that of all its equivalent wavevectors together. The modes nearest Γ also stand for the longer waves that the mesh misses, so their shares, and those of the lowest frequencies, depend on the mesh.", "Tunnelling between branches is in the conductivity, and is left out of the shares of the heat and of the medians. Tunnelling isn't calculated again for any figure in grains, with one isotope or without four-phonon scattering.", "The grains' walls are taken to scatter every phonon.", "The heat capacity and the diffusivity too are the vibrations' alone.", "The supercells' electrons are smeared by 0.2 eV, which weakens any anomaly that comes from the Fermi surface.", "Wavevectors q are in the reciprocal axes of the conventional cell.", "The values leave out spin–orbit coupling."], "caution": "Some of these results are doubtful; see the notes after them.", "values": {"conductivity_W_per_m_K": 9.0, "conductivity_by_axis_W_per_m_K": {"a": 10, "b": 10, "c": 6.9}, "isotopically_pure_conductivity_W_per_m_K": 9.1, "conductivity_in_100_nm_grains_W_per_m_K": 6.5, "lattice_thermal_diffusivity_mm2_per_s": 3.3, "isochoric_heat_capacity_MJ_per_m3_K": 2.77, "heat_carriers": {"median_free_path_nm": 21, "median_speed_km_per_s": 2.2, "median_lifetime_ps": 10.0, "percent_of_heat_capacity_that_carries_half_the_heat": 3.8}, "frequency_below_which_heat_is_carried_cm-1": {"50%": 96, "90%": 162}, "percent_of_heat_by_frequency_cm-1": {"0 to 40": 21, "40 to 60": 8, "60 to 80": 14, "80 to 100": 9, "100 to 120": 11, "120 to 140": 10, "140 to 160": 16, "160 to 180": 9, "over 180": 3}, "percent_of_heat_by_branch": {"1": 15, "2": 12, "3": 14, "4": 7, "5": 8, "6": 7, "7 to 24": 39}, "modes_that_carry_the_most_heat": [{"branch": 3, "at": "q = (1/17, 0, 0)", "equivalent_wavevectors": 6, "frequency_cm-1": 36, "speed_km_per_s": 4.9, "lifetime_ps": 51, "percent_of_heat": 4.2}, {"branch": 1, "at": "q = (1/17, 0, 0)", "equivalent_wavevectors": 6, "frequency_cm-1": 23, "speed_km_per_s": 3.0, "lifetime_ps": 110, "percent_of_heat": 3.7}, {"branch": 2, "at": "q = (1/17, 0, 1/5)", "equivalent_wavevectors": 12, "frequency_cm-1": 28, "speed_km_per_s": 3.1, "lifetime_ps": 56, "percent_of_heat": 3.1}, {"branch": 1, "at": "q = (1/17, 0, 1/5)", "equivalent_wavevectors": 12, "frequency_cm-1": 24, "speed_km_per_s": 2.9, "lifetime_ps": 63, "percent_of_heat": 2.8}, {"branch": 2, "at": "q = (1/17, 0, 0)", "equivalent_wavevectors": 6, "frequency_cm-1": 25, "speed_km_per_s": 3.4, "lifetime_ps": 46, "percent_of_heat": 1.8}, {"branch": 3, "at": "q = (1/17, 0, 1/5)", "equivalent_wavevectors": 12, "frequency_cm-1": 47, "speed_km_per_s": 5.1, "lifetime_ps": 12, "percent_of_heat": 1.7}, {"branch": 3, "at": "q = (1/17, 1/17, 0)", "equivalent_wavevectors": 6, "frequency_cm-1": 61, "speed_km_per_s": 4.5, "lifetime_ps": 30, "percent_of_heat": 1.4}, {"branch": 3, "at": "q = (0, 0, 1/5)", "equivalent_wavevectors": 2, "frequency_cm-1": 25, "speed_km_per_s": 5.0, "lifetime_ps": 76, "percent_of_heat": 1.4}], "heat_capacity_weighted_anharmonic_linewidth_percent_of_frequency": 1.3, "cubic_forces_at_classical_thermal_displacements_percent_of_harmonic": 18, "four_phonon_percent_of_heat_carrying_phonons_scattering": 14, "tunnelling_percent_of_conductivity": 2}, "structure": {"cell": {"a": 3.105, "c": 13.572}, "sites": [["Ta", "4f", "1/3", "2/3", 0.5909], ["Ga", "2c", "1/3", "2/3", 0.25], ["C", "2a", 0, 0, 0]], "relaxed_in": "r²SCAN", "starting_structure": "a calculated one from the Materials Project"}, "ground_state": {"method": "r²SCAN", "program": "dft", "energy_above_hull_meV_per_atom": 0, "magnetic_order": "none"}, "notes_on_the_results": {"notes": ["Its phonons live so long that scattering by electrons, which is left out, may well dominate. So the conductivity may be several times too high, and fall too fast with temperature.", "The conductivity would be 21% higher without four-phonon scattering, and 4% lower in the relaxation-time approximation.", "Our own correction for the longest sound waves, which phono3py's mesh samples poorly, gives 8% of the conductivity.", "A separate calculation of its harmonic spectrum, by frozen waves, found no imaginary mode at its own wavevectors."]}, "run_times": {"this_property": ["Drawing of randomly displaced supercells: 1 s on 4 vCPUs (Intel Xeon).", "r²SCAN single point, 82 runs: from 9 s (24 atoms, 50 k-points) to 3.1 min (40 atoms, 105 k-points) on 16 vCPUs, summing to 43 min.", "phono3py and FourPhonon, phonon Boltzmann transport with three-phonon scattering and randomly sampled four-phonon processes, after a fit of force constants to given forces (8 atoms, 1,445 three-phonon q-points): 1.9 min on 16 vCPUs (Intel Xeon).", "Together these used 12 vCPU-hours."]}}